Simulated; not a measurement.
{"formula": "NbFe3Al2", "space_group": "C2/m", "property": "plasma frequency and Fermi velocity", "method": {"name": "r²SCAN", "program": "The DFT code and BoltzTraP2 26.3.1", "known_error": "In our tests on 28 metals, its plasma frequencies missed the measured ones by 13% in the median and were mostly too high, most of all in the magnets Fe and FeSn, at 1.7 and 2.6 times the measured."}, "notes": ["BoltzTraP2 interpolated the bands from 1700 irreducible k-points. The sums over the Fermi surface are at 300 K, without spin–orbit coupling. The plasma frequency is Drude's, unscreened. All electrons are taken to have one mean free path λ, which isn't calculated. Correlations that make electrons heavier are left out.", "These are the figures of the magnetic order that is given, and can change much with that order.", "The remaining notes are on the crystal's structure and ground state.", "r²SCAN puts the magnetic metals Cr, Fe and Co too low in energy beside many of their compounds, so one that has been made can seem unstable, most of all where that element is among its competing phases.", "r²SCAN can give a metal moments that are too large, or that the real one lacks, and can choose the wrong order."], "structure": {"cell": {"a": 7.191, "b": 4.266, "c": 10.342, "beta": 92.45}, "sites": [["Nb", "4i", 0.3398, 0, 0.1673], ["Fe", "4i", 0.0087, 0, 0.2549], ["Fe", "4i", 0.3299, 0, 0.9164], ["Fe", "4i", 0.3524, 0, 0.4264], ["Al", "2a", 0, 0, 0], ["Al", "2c", 0, 0, 0.5], ["Al", "4i", 0.3201, 0, 0.67]], "relaxed_in": "r²SCAN", "starting_structure": "a calculated one from the Alexandria database"}, "values": {"plasma_frequency_eV": 2.23, "rms_fermi_velocity_1e5_m_per_s": 2.03, "resistivity_times_mean_free_path_1e-16_ohm_m2": 22.2, "lowest_plasma_frequency_eV": 1.3, "highest_plasma_frequency_eV": 2.91, "resistivity_times_mean_free_path_along_best_axis_1e-16_ohm_m2": 13.9, "resistivity_times_mean_free_path_along_worst_axis_1e-16_ohm_m2": 54.3}, "ground_state": {"method": "r²SCAN", "program": "dft", "energy_above_hull_meV_per_atom": 81, "magnetic_order": "antiferromagnetic"}, "notes_on_the_results": {"notes": ["The plasma frequency is 2.91 eV along b, 2.17 at 16° from c and 1.30 at 16° from the normal to the bc plane, with a root mean square of 2.23. On their own k-mesh, these sums have 0.61 states per eV and atom at the Fermi level.", "The resistivity times λ is 13.9 × 10⁻¹⁶ Ω m² along b, 22.3 at 15° from c and 54.3 at 15° from the normal to the bc plane, with a harmonic mean of 22.2.", "The remaining notes are on the crystal's structure and ground state.", "The crystal's relaxation began in space group P-3m1 with 12 atoms in the primitive cell, and didn't keep that symmetry."]}, "run_times": {"this_property": ["r²SCAN single point with band energies, 13 runs (24 atoms, 288 k-points, spin-polarised): from 59 s (bands at 64 k-points) to 2.5 min (bands at 320 k-points) on 16 vCPUs, summing to 20 min.", "BoltzTraP2, band interpolation and Boltzmann transport, 4 runs (24 atoms, 20 bands): from 3 s (64 irreducible k-points) to 17 s (1,700 irreducible k-points) on 4 vCPUs (AMD EPYC), summing to 30 s.", "Together these used 5.4 vCPU-hours."]}}